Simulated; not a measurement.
{"formula": "Zn4OF6", "space_group": "P6_3mc", "property": "spin–orbit splittings at the band edges", "method": {"name": "r²SCAN with spin–orbit coupling", "program": "dft", "known_error": "In our tests on 11 semiconductors with no atom heavier than tellurium, r²SCAN's split-off energies were typically 5% under the measured ones (in Carrier and Wei, arXiv:cond-mat/0403409), while its gaps are usually too narrow, and its spin splittings have had only one test against measurement (Sakano et al., arXiv:1205.3005)."}, "notes": ["The bands, and so the gap, were made self-consistent with spin–orbit coupling, with no atom moved.", "The remaining notes are on the crystal's structure and ground state.", "The gap of a halide in r²SCAN is typically 25 to 35% too narrow, by our tests."], "values": {"r²SCAN_gap_without_the_coupling_eV": 3.0, "r²SCAN_gap_with_the_coupling_eV": 3.0, "valence_top_at": "Γ", "conduction_bottom_at": "Γ", "valence_spin_splitting_meV": 0, "valence_spin_splitting_coefficient_α_eV_Å": "under 0.05", "conduction_spin_splitting_meV": 0, "conduction_spin_splitting_coefficient_α_eV_Å": "under 0.05"}, "structure": {"cell": {"a": 7.05, "c": 5.285}, "sites": [["Zn", "2b", "1/3", "2/3", 0], ["Zn", "6c", 0.1838, 0.8162, 0.479], ["O", "2b", "1/3", "2/3", 0.3518], ["F", "6c", 0.1269, 0.8731, 0.0888], ["F", "6c", 0.4586, 0.5414, 0.7628]], "relaxed_in": "r²SCAN", "starting_structure": "a guess, made by putting other elements into another crystal's structure, and relaxing or resizing it with learned potentials"}, "ground_state": {"method": "r²SCAN", "program": "dft", "energy_above_hull_meV_per_atom": 94, "magnetic_order": "none"}, "notes_on_the_results": {"notes": ["Without the coupling, neither edge is a threefold level that lies clear of the other bands, so no split-off energy is given.", "Spins at the valence edge: the band's two branches lie within 1 meV of each other. Near Γ they have no splitting that is linear in k, or one with a coefficient under 0.05 eV Å. The fit gives about 0.010, which is too small to be resolved here.", "Spins at the conduction edge: the band's two branches lie within 1 meV of each other. Near Γ they have no splitting that is linear in k, or one with a coefficient under 0.05 eV Å.", "The remaining notes are on the crystal's structure and ground state.", "Another structure of this formula, one built by analogy with a form of Cd₄OF₆, in space group P4_2/nmc, lies 53 meV per atom below the crystal."]}, "run_times": {"this_property": ["r²SCAN+SOC single point with band energies (22 atoms, 80 k-points, with a search for the band edges over many further k-points): 42 s on 16 vCPUs (AMD EPYC)."]}}